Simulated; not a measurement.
{"formula": "C8H20O4P2Se5", "space_group": "P-1", "property": "relaxed structure and formation energy", "method": {"name": "r²SCAN+rVV10", "program": "dft", "known_error": "On molecular and organic crystals with hydrogen in our tests, none with a Hubbard U, it put 14 formation energies 0.1 eV per atom below their measured enthalpies, and made volumes 5% too small, on average. Its competing phases and elements may have used any of our builds. Put on one zero, their energies agreed within 0.13 meV per atom in nine of ten, but about one magnetic run in fifty ended in another state."}, "notes": ["The hull is built from a list of measured and predicted phases of these elements, in the same method. Most of those were relaxed by a learned potential and then loosely by DFT, which in a few left the potential's cell as it was.", "The formation energy leaves out zero-point energy, which matters with so much hydrogen.", "The cohesive energy is relative to free atoms, and not to free molecules.", "An organic compound can lie far above the hull and still keep, since its bonds change only over high barriers.", "The groups are judged by their atoms' distances, and leave out bonds to metals.", "A label such as C1 counts that element's sites, in the structure's order.", "Our list of phases has no other structure of this formula, so none was compared.", "In a crystal of molecules, the gap in r²SCAN+rVV10 was typically 35 to 45% narrower than by G₀W₀ in our tests."], "structure": {"cell": {"a": 8.26, "b": 10.846, "c": 12.369, "alpha": 115.03, "beta": 108.78, "gamma": 91.29}, "sites": [["C", "2i", 0.0643, 0.4141, 0.3516], ["C", "2i", 0.0946, 0.0557, 0.8163], ["C", "2i", 0.1814, 0.0928, 0.956], ["C", "2i", 0.2471, 0.3922, 0.3635], ["C", "2i", 0.3328, 0.8045, 0.0561], ["C", "2i", 0.3728, 0.4664, 0.7949], ["C", "2i", 0.402, 0.9061, 0.1962], ["C", "2i", 0.4346, 0.4794, 0.1404], ["H", "2i", 0.0113, 0.3612, 0.3941], ["H", "2i", 0.037, 0.923, 0.2064], ["H", "2i", -0.0193, 0.376, 0.2512], ["H", "2i", 0.065, 0.5246, 0.4018], ["H", "2i", 0.0912, 0.9474, 0.7545], ["H", "2i", 0.1165, 0.0226, 0.978], ["H", "2i", 0.1733, 0.1986, 0.0167], ["H", "2i", 0.1931, 0.7672, 0.0218], ["H", "2i", 0.3181, 0.0826, 0.9794], ["H", "2i", 0.331, 0.4256, 0.4634], ["H", "2i", 0.3051, 0.446, 0.3238], ["H", "2i", 0.2978, 0.539, 0.8407], ["H", "2i", 0.3263, 0.441, 0.6932], ["H", "2i", 0.3584, 0.85, -0.0017], ["H", "2i", 0.3634, 0.5538, 0.1885], ["H", "2i", 0.3891, 0.4583, 0.0401], ["H", "2i", 0.376, 0.8605, 0.2541], ["H", "2i", 0.4063, 0.383, 0.1444], ["H", "2i", 0.3989, 0.7163, 0.0444], ["H", "2i", 0.4588, 0.0553, 0.7683], ["P", "2i", 0.1473, 0.2619, 0.7575], ["P", "2i", 0.4045, 0.1756, 0.3149], ["O", "2i", 0.1975, 0.1342, 0.782], ["O", "2i", 0.2381, 0.2441, 0.2901], ["O", "2i", 0.3099, 0.0224, 0.2141], ["O", "2i", 0.3407, 0.34, 0.8052], ["Se", "2i", 0.0232, 0.6283, 0.1642], ["Se", "2i", 0.043, 0.1917, 0.5436], ["Se", "2i", 0.2486, 0.0507, 0.4955], ["Se", "2i", 0.3714, 0.7442, 0.6945], ["Se", "2i", 0.4844, 0.1969, 0.515]], "relaxed_in": "r²SCAN+rVV10", "before_relaxation": {"source": "a measured one from the Crystallography Open Database", "space_group": "P-1", "cell": {"a": 8.32, "b": 11.222, "c": 12.409, "alpha": 115.32, "beta": 107.35, "gamma": 92.69}, "sites": [["C", "2i", 0.0699, 0.4035, 0.3446], ["C", "2i", 0.0941, 0.0686, 0.8169], ["C", "2i", 0.1718, 0.0878, 0.9452], ["C", "2i", 0.2477, 0.3807, 0.3734], ["C", "2i", 0.3381, 0.8166, 0.0613], ["C", "2i", 0.3815, 0.4689, 0.7984], ["C", "2i", 0.4089, 0.9155, 0.196], ["C", "2i", 0.4279, 0.4819, 0.1474], ["H", "2i", 0.0048, 0.3533, 0.3691], ["H", "2i", 0.017, 0.9054, 0.1939], ["H", "2i", 0.0179, 0.3745, 0.2549], ["H", "2i", 0.0715, 0.4977, 0.391], ["H", "2i", 0.0759, 0.9742, 0.7571], ["H", "2i", 0.0974, 0.0349, 0.9616], ["H", "2i", 0.1892, 0.1812, 0.0042], ["H", "2i", 0.2194, 0.7803, 0.0393], ["H", "2i", 0.2804, 0.0601, 0.9551], ["H", "2i", 0.3012, 0.409, 0.4637], ["H", "2i", 0.3152, 0.4322, 0.3501], ["H", "2i", 0.3262, 0.5363, 0.8455], ["H", "2i", 0.3371, 0.4505, 0.7099], ["H", "2i", 0.3471, 0.8592, 0.0102], ["H", "2i", 0.3748, 0.549, 0.1954], ["H", "2i", 0.3854, 0.4647, 0.0601], ["H", "2i", 0.3994, 0.8729, 0.2479], ["H", "2i", 0.4011, 0.4003, 0.1518], ["H", "2i", 0.4012, 0.7452, 0.0461], ["H", "2i", 0.4703, 0.0495, 0.7808], ["P", "2i", 0.1568, 0.2686, 0.7613], ["P", "2i", 0.4059, 0.1748, 0.3206], ["O", "2i", 0.2037, 0.1489, 0.7901], ["O", "2i", 0.2399, 0.2371, 0.3001], ["O", "2i", 0.3155, 0.0257, 0.2197], ["O", "2i", 0.3479, 0.3455, 0.8086], ["Se", "2i", 0.0152, 0.6257, 0.1668], ["Se", "2i", 0.0565, 0.1921, 0.5498], ["Se", "2i", 0.2524, 0.0531, 0.4991], ["Se", "2i", 0.3768, 0.7396, 0.69], ["Se", "2i", 0.4876, 0.1925, 0.5166]]}}, "values": {"formation_energy_eV_per_atom": -0.381, "energy_above_hull_meV_per_atom": 106, "cohesive_energy_eV_per_atom": 3.98, "band_gap_eV": 2.21, "gap_is_direct": true, "least_direct_gap_eV": 2.21, "density_g_per_cm3": 2.26, "volume_Å3_per_atom": 11.98, "magnetic_order": "none", "covalent_groups_of_non_metals_per_formula_unit": {"C8H20O4P2Se5": 1}, "dimensions_of_bonding": 0, "is_polar": false, "nearest_neighbours_Å": {"C–H": 1.09, "C–O": 1.46, "P–O": 1.58, "P–Se": 2.08, "Se–Se": 2.36}, "neighbours": {"C1, C3, C5 and C8": "3 H at 1.09 Å and 1 C at 1.50 Å", "C2, C4, C6 and C7": "2 H at 1.09 Å (109° apart), 1 O at 1.46 Å and 1 C at 1.50 Å (O–C–C 107 to 109°)", "H1, H2, H3, H4, H5, H6, H7, H8, H9, H10, H11, H12, H13, H14, H15, H16, H17, H18, H19 and H20": "1 C at 1.09 Å", "P1 and P2": "2 O at 1.58 to 1.59 Å (96 to 97° apart) and 2 Se at 2.08 to 2.26 Å", "O1, O2, O3 and O4": "1 C at 1.46 Å and 1 P at 1.58 to 1.59 Å (C–O–P 120 to 125°)", "Se1 and Se4": "1 P at 2.08 to 2.09 Å", "Se2 and Se5": "1 P at 2.25 to 2.26 Å and 1 Se at 2.36 to 2.37 Å (P–Se–Se 97 to 102°)", "Se3": "2 Se at 2.36 and 2.37 Å (106° apart)"}, "lowest_mixture_of_other_formulas": [{"formula": "CH4", "space_group": "I-43m", "share_of_atoms": 0.427, "formation_energy_eV_per_atom": -0.258, "structure_is_from": "the Materials Project"}, {"formula": "CH5PO3", "space_group": "P2_1/c", "share_of_atoms": 0.342, "formation_energy_eV_per_atom": -1.091, "structure_is_from": "the Materials Project"}, {"formula": "C", "share_of_atoms": 0.086}, {"formula": "P2Se7", "space_group": "P-1", "share_of_atoms": 0.077, "formation_energy_eV_per_atom": -0.041, "structure_is_by_analogy": true}, {"formula": "Se", "share_of_atoms": 0.068}], "energy_above_that_mixture_meV_per_atom": 106}, "measured": ["Measured at 153 K: a = 8.320 Å, b = 11.222 Å, c = 12.409 Å, α = 115.32°, β = 107.35° and γ = 92.69° (Acta Crystallographica C, 2000; COD 2010901). The relaxed volume is 4.6% smaller. In the measured cell, the relaxed fractional coordinates put every atom but H within 0.22 Å of its measured place, and every H within 0.41 Å. A measured place of H is often rough, above all where it was found with X-rays, which hardly see H and put it too near the atom that it is bonded to."], "notes_on_the_results": {"notes": ["DFT reaches this structure both by itself and after a learned potential has taken the relaxation's first steps. No distortion of lower symmetry was looked for, except any that an order of spins or orbitals brings, so the crystal may be unstable against one.", "The strongest bonds, judged by their lengths, form separate C₈H₂₀P₂O₄Se₅ groups, and the shortest contact between those is H–H at 2.26 Å. Between atoms other than H it is C–O at 3.29 Å.", "The formation energy is relative to graphite, H₂ molecules, black P (measured enthalpies usually start from red P or else from white P, which lies higher), O₂ molecules and trigonal Se.", "No moments survive from a start with parallel spins.", "The band gap is direct, at the zone-boundary point k = (0, 0, 0.5). The conduction bands are as low at the zone-boundary point k = (0, 0.5, 0), to within 0.01 eV. Here k is in the reciprocal axes of the conventional cell."]}, "run_times": {"relaxation_and_ground_state": ["The learned potential PET-MAD, first guess at the structure, which DFT may not use (78 atoms): 50 s on 4 vCPUs (AMD EPYC).", "r²SCAN+rVV10 single point, 2 runs (78 atoms, 12 k-points, spin-polarised): 29 to 45 s each on 16 vCPUs (Intel Xeon).", "r²SCAN+rVV10 relaxation, 4 runs (78 atoms): from 34 s (8 k-points, 14 steps) to 98 s (12 k-points, 18 steps) on 16 vCPUs, summing to 4.4 min.", "r²SCAN+rVV10 single point with band energies, 2 runs (78 atoms, 12 k-points): 14 s (bands at 16 k-points) and 33 s (bands at 84 k-points) on 16 vCPUs (AMD EPYC).", "Together these used 1.8 vCPU-hours."]}}